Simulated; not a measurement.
{"film": "amorphous In–Ga–Zn oxide (In:Ga:Zn = 1:4:1)", "defect": "one added H", "method": "Plane-wave PAW DFT in VASP 6.6.1, with the potentials In_d, Ga_d_GW, Zn, O and H, at 450 eV, in a periodic amorphous cell of about 72 metal atoms, made self-consistent at the one k-point (¼, ¼, ¼). Each run begins with a rough one in PBEsol, which in a charged cell gives a BRMIX warning, as it starts from neutral atoms. Every run is a single point at a structure that r²SCAN relaxed in our DFT code, in a cell that a learned potential had quenched. A defect's structure is a minimum from a search about one site. It needn't be the lowest there, nor its charge the stable one. The cell has one defect for about 100 O, and a uniform background cancels any charge. Its O are matched to the perfect film's by the least movement, which also names any vacant site, and a distance from the defect is from the nearest of that site and its H. r²SCAN and LAK are meta-GGAs, and HSE06 is a screened hybrid. A shift is a core electron's binding energy, as XPS sees it, less its element's mean in the perfect cell. An initial-state shift has no hole, and is that of the depth of r²SCAN's 1s level, for the metals too. A shift with the hole comes from the cost in total energy of taking an electron from one atom's O 1s, In 3d, Ga 2p or Zn 2p shell and out of the cell, while the valence electrons relax, without spin, and the atoms and the other core electrons are held. That cost less the 1s level's depth is set against its mean over eight O, or two atoms of that metal, drawn at random from the perfect cell, and the difference is added to the initial-state shift. A defect's cell is aligned with the perfect one on the levels of the half of the atoms that lie furthest from the defect. The atoms described are any hydroxyl's O, the nearest metal to any H on metal and, where electrons are trapped, the nearby metal or pair of metals whose spheres gain most s electrons in r²SCAN. Beside an H, those must also match the metals that hold the electrons in our DFT code. If that leaves no O or no metal, the most changed one is added, which is that within 4 Å whose 1s level the defect moves most, up or down. In, Ga and Zn count as bonded to O within 2.65, 2.35 and 2.5 Å, and to H within 2.45, 2.2 and 2.25, and H to O within 1.3.", "film's_making": "The film is modelled by 8 cubic, periodic and stoichiometric cells of 174 atoms, with no surface and no hydrogen of their own. A learned potential cooled each from a melt, at 10 K/ps from 1,900 to 700 K, at no pressure. r²SCAN relaxed the cells to zero pressure, though a cube keeps a shear stress of about 1 GPa, and aged them: it put a vacancy (neutral, and +2) or a proton at each O, or a hydride beside each metal atom, relaxed, undid that and relaxed again, and kept any form that was over 0.04 eV lower with no O–O or metal–metal bond. A wider search can still find lower ones. A sputtered or ALD film isn't made so, and its structure may differ.", "known_errors": "An initial-state shift can have the wrong sign beside a defect: in our first 450 or so defects, r²SCAN's hole added 0.4 to 1.0 eV at a hydroxyl, and took 0.3 to 1.0 eV from a metal with trapped electrons, 0.2 ± 0.1 from a hydride's metal and 0.1 ± 0.2 from an O beside a vacancy. Beside a charged defect that was alone, with no free carriers, the shifts would be roughly 0.2 eV higher for each positive charge and lower for each negative one, which can be 100% of them, and that isn't added. The few drawn atoms leave the zero of the shifts with a hole unsure by about 0.04 eV, or 8% of a shift of 0.5 eV. In five defects' cells, a cutoff of 600 eV or four k-points moved r²SCAN's shifts by at most 0.01 eV, or 2% of their mean size. Between gases, such shifts were within about 5% of those of PySCF with all electrons, though each metal had only two or three gases. No larger cell was tried, and no second code has repeated a film.", "lab_check": "Against hydroxyls' measured O 1s shifts in eight crystalline hydroxides and oxyhydroxides, r²SCAN's were 14% (0.16 eV) off on average, mostly too small, which passes our bar of 25%. LAK's and HSE06's were 12% off. In amorphous InGaZnO₄, ZnGa₂O₄ and ZnAl₂O₄, seven separations of O 1s from a metal's line, less the same in that metal's own oxide, were 92% (0.23 eV) off in r²SCAN, which misses that bar, though the sources themselves scatter by 0.1 to 0.3 eV. The shifts of metal–metal bonds in GaSe and InSe had the right sign and were 33% too small, but are too few for a test. No shift at a vacancy or a hydride was checked.", "series": "XPS shifts: added H atoms in amorphous In–Ga–Zn oxide (In:Ga:Zn = 1:4:1)", "cell": {"name": "cell 1, site 95", "atoms_with_no_defect": "In12 Ga48 Zn12 O102", "side_Å": 12.91, "film's_density_g/cm³": 5.53}, "charge": "−1", "hydrogen_is": "a hydroxyl", "atoms_within_4_Å_of_the_defect_or_described_below,_by_their_numbers_in_this_cell,_xyz_in_Å": "H 174: 0.00 0.00 0.00; O 155: 0.23 -0.91 0.31; O 89: -0.53 1.80 -0.06; Ga 37: 1.78 -1.51 -0.52; Zn 68: -1.39 -1.99 0.70; Zn 64: -1.25 1.36 1.74; O 95: 2.29 1.27 -0.18; O 93: -0.31 -0.40 -2.76; Ga 44: 1.09 2.57 0.26; In 9: 0.43 -0.23 2.98; O 85: -2.58 -1.13 -1.21; Ga 22: -2.08 0.15 -2.51; O 168: 2.43 -0.78 -2.07; O 104: -2.95 0.59 1.31; O 171: -1.59 -1.55 2.59; O 109: 1.08 -3.03 -1.31; O 103: 3.17 -1.81 0.63; Ga 15: 0.48 1.06 -3.54; In 4: -2.01 2.98 -1.06; O 97: -3.12 1.37 -1.58; Zn 66: 1.01 -1.96 -3.07; O 167: 1.35 2.87 2.11; O 123: 2.80 0.14 2.58; Ga 45: -3.80 -0.45 0.05; Ga 50: 3.29 0.92 -1.81", "about_this_form": ["In r²SCAN this form's highest filled level lies over the conduction edge or within 0.3 eV of it, so in a larger cell the band may take its electrons.", "Its H is bonded as at charge +1, and metals nearby trap the two further electrons. Except in Ga-rich films with no In, such forms nearly always lie over their site's form at +1 in HSE06, even with the Fermi level at the conduction edge."], "atoms": [{"line": "O 1s of atom 155", "is": "a hydroxyl's O", "neighbours_(and_how_many_O_each_metal_has)": "Ga at 1.86 Å (4 O), Zn at 1.99 Å (4 O); H at 0.984 Å", "from_the_defect_Å": 0.98, "in_the_perfect_film": "Ga at 1.83 Å (4 O), Zn at 1.92 Å (4 O), In at 2.11 Å (5 O)", "moved_from_there_Å": 0.55, "initial-state_shift_in_r²SCAN_eV": 0.7, "of_which_the_change_from_the_perfect_film_eV": 0.91, "shift_with_the_hole_eV": {"r²SCAN": 1.23, "LAK": 1.3, "HSE06": 1.18}}, {"line": "In 3d of atom 9", "is": "a metal with a share of the trapped electrons", "neighbours": "O at 2.13, 2.25, 2.43 and 2.45 Å; nearest metal Zn at 2.62 Å", "from_the_defect_Å": 3.02, "in_the_perfect_film": "O at 2.09, 2.11, 2.14, 2.22 and 2.25 Å; nearest metal Zn at 3.17 Å", "moved_from_there_Å": 0.38, "s_electrons_gained_in_r²SCAN": 0.25, "initial-state_shift_in_r²SCAN_eV": -0.24, "of_which_the_change_from_the_perfect_film_eV": -0.53, "shift_with_the_hole_eV": {"r²SCAN": -0.88, "LAK": -0.86, "HSE06": -0.99}}], "other_atoms_within_4_Å": {"columns": "the atom (and its neighbours), its distance from the defect in Å, its initial-state shift in r²SCAN, and the change in that from the perfect film, in eV", "rows": ["O 89 (InGaZn) 1.87 -0.21 0.24", "Ga 37 (4 O) 2.39 -0.16 0.19", "Zn 68 (4 O) 2.53 0.34 -0.04", "Zn 64 (3 O, was 4 O) 2.54 0.10 0.36", "O 95 (Ga3) 2.63 -0.08 0.10", "O 93 (Ga2Zn) 2.80 -0.02 0.01", "Ga 44 (4 O) 2.80 -0.12 0.16", "O 85 (Ga3Zn) 3.07 0.34 -0.06", "Ga 22 (4 O) 3.26 0.17 0.12", "O 168 (Ga2Zn) 3.28 -0.56 0.10", "O 104 (Ga2Zn) 3.28 -0.49 -0.13", "O 171 (In2GaZn) 3.41 -0.31 -0.24", "O 109 (Ga2Zn) 3.48 -0.34 0.07", "O 103 (Ga3) 3.71 0.24 0.04", "Ga 15 (4 O) 3.73 -0.04 -0.05", "In 4 (6 O) 3.75 -0.14 -0.06", "O 97 (InGaZn) 3.76 -0.08 0.08", "Zn 66 (5 O, was 4 O) 3.78 0.08 0.14", "O 167 (Ga3) 3.81 0.23 0.00", "O 123 (InGa3, was InGa2) 3.81 0.01 0.09", "Ga 45 (4 O) 3.82 0.01 0.03", "Ga 50 (6 O) 3.86 -0.27 0.07"]}, "initial-state_shifts_in_r²SCAN_of_the_cell's_101_O_other_than_a_hydroxyl's": {"mean_change_from_the_perfect_film_of_the_12_within_4_Å_eV": 0.02, "greatest_eV": {"here": 1.39, "at_the_same_sites_in_the_perfect_film": 1.32}, "number_over_+0.8_eV": {"here": 2, "at_the_same_sites_in_the_perfect_film": 2}}, "rough_addition_to_the_shifts_beside_the_defect_if_it_were_alone,_with_no_background_or_free_carriers,_as_a_point_charge_in_the_film's_calculated_static_permittivity_eV": -0.22, "mean_seconds_for_one_hole_on_16_vCPUs,_with_the_last_two_starting_from_r²SCAN's_orbitals": {"the start in PBEsol": 304, "r²SCAN": 510, "LAK": 536, "HSE06": 3487}, "run_times": ["r²SCAN ground state, with core levels and field gradients, in VASP, 2 runs (174 to 175 atoms): 453 to 732 s each on 16 vCPUs (AMD EPYC).", "single points with a core hole in r²SCAN, then LAK, then HSE06, in VASP, 2 runs (175 atoms): 4,711 to 4,967 s each on 16 vCPUs (AMD EPYC).", "LAK ground state, with core levels and field gradients, in VASP (175 atoms): 884 s on 16 vCPUs (AMD EPYC).", "HSE06 ground state, with core levels and field gradients, in VASP (175 atoms): 3,559 s on 16 vCPUs (AMD EPYC)."]}